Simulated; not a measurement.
{"film": "amorphous In–Ga–Zn oxide (In:Ga:Zn = 2:2:1)", "defect": "one added H", "method": "Plane-wave PAW DFT in VASP 6.6.1, with the potentials In_d, Ga_d_GW, Zn, O and H, at 450 eV, in a periodic amorphous cell of about 72 metal atoms, made self-consistent at the one k-point (¼, ¼, ¼). Each run begins with a rough one in PBEsol, which in a charged cell gives a BRMIX warning, as it starts from neutral atoms. Every run is a single point at a structure that r²SCAN relaxed in our DFT code, in a cell that a learned potential had quenched. A defect's structure is a minimum from a search about one site. It needn't be the lowest there, nor its charge the stable one. The cell has one defect for about 100 O, and a uniform background cancels any charge. Its O are matched to the perfect film's by the least movement, which also names any vacant site, and a distance from the defect is from the nearest of that site and its H. r²SCAN and LAK are meta-GGAs, and HSE06 is a screened hybrid. A quadrupole coupling, as NMR sees it, is C_Q = eQV_zz/h, where V_zz is the largest principal value in size of the electric field gradient at the nucleus, with the atoms at rest and no spin. η is that tensor's asymmetry, from 0 to 1, and near 1 the sign of C_Q means little. Q is 2.85783 for ²H, −25.58 for ¹⁷O, 772 for ¹¹⁵In, 107 for ⁷¹Ga and 122 for ⁶⁷Zn, in mb (Pyykkö, Mol. Phys. 116, 1328, 2018), the last good to 8%. The cores are frozen, so their polarisation is left out. The atoms described are any H, any hydroxyl's O, the nearest metal to any H on metal and, where electrons are trapped, the nearby metal or pair of metals whose spheres gain most s electrons in r²SCAN. Beside an H, those must also match the metals that hold the electrons in our DFT code. If that leaves no O or no metal, the most changed one is added, which is that within 4 Å whose 1s level the defect moves most, up or down. In, Ga and Zn count as bonded to O within 2.65, 2.35 and 2.5 Å, and to H within 2.45, 2.2 and 2.25, and H to O within 1.3.", "film's_making": "The film is modelled by 8 cubic, periodic and stoichiometric cells of 168 atoms, with no surface and no hydrogen of their own. A learned potential cooled each from a melt, at 10 K/ps from 1,900 to 700 K, at no pressure. r²SCAN relaxed the cells to zero pressure, though a cube keeps a shear stress of about 1 GPa, and aged them: it put a vacancy (neutral, and +2) or a proton at each O, or a hydride beside each metal atom, relaxed, undid that and relaxed again, and kept any form that was over 0.04 eV lower with no O–O or metal–metal bond. A wider search can still find lower ones. A sputtered or ALD film isn't made so, and its structure may differ.", "known_errors": "Against PySCF's r²SCAN with all electrons in 11 small molecules, the gradients at In, Ga and Zn were on average 10 to 12% too small with the usual potentials, and 2 to 4% with semicore ones, which free the next s and p shells. With either they were about 4% too small at O, and 3% too large at H. In four cells of amorphous InGaZnO₄, semicore potentials raised In's by 10%, Ga's by 9% and Zn's by 4%. No value here is corrected for that. In five defects' cells with the usual potentials, a cutoff of 600 eV or four k-points moved an element's in r²SCAN by under 1% on average. No larger cell was tried, and no second code has repeated a film.", "lab_check": "Against seven measured couplings of Zn, Ga and O in crystalline oxides and hydroxides, r²SCAN's median miss was 20%, which misses our bar of 15%, LAK's 20% and HSE06's 18%. r²SCAN's were 20 to 26% too small at three Ga, 43% at the one Zn, and up to 17% too large at three O. With semicore potentials, which we tried afterwards, its median miss was 18%. We found none at In or H, or in a film.", "series": "Quadrupole couplings: added H atoms in amorphous In–Ga–Zn oxide (In:Ga:Zn = 2:2:1)", "cell": {"name": "cell 3, site 164", "atoms_with_no_defect": "In28 Ga28 Zn14 O98", "side_Å": 12.84, "film's_density_g/cm³": 5.88}, "charge": "−1", "hydrogen_is": "H on metal", "atoms_within_4_Å_of_the_defect_or_described_below,_by_their_numbers_in_this_cell,_xyz_in_Å": "H 168: 0.00 0.00 0.00; In 12: 0.80 -1.43 0.79; In 11: -1.61 -0.48 -1.19; O 122: -2.40 -0.18 0.79; O 167: 2.33 -0.95 -0.74; O 135: -1.05 -2.45 -0.01; O 148: 1.99 1.58 0.95; O 164: -1.19 1.35 -2.20; O 75: -0.66 -1.68 2.56; O 87: -0.48 -1.73 -2.57; Ga 54: -2.39 -1.98 1.22; O 102: -0.51 1.57 2.98; Zn 64: -1.90 2.72 -0.90; O 145: 2.24 -1.24 2.34; O 138: -0.43 3.48 0.01; In 17: 1.69 -2.46 -1.96; In 5: 0.72 3.00 1.81; Ga 40: 2.94 0.48 2.04; Zn 69: 0.37 1.72 -3.23; Ga 42: -0.65 -0.14 3.66; O 113: 1.42 -3.50 0.36; In 18: 2.84 2.71 -0.64", "about_this_form": ["This form came from a search for H on metal, which usually isn't the lowest at this charge: in r²SCAN a hydroxyl beside a metal–metal bond is often lower."], "nuclei": [{"nucleus": "²H of atom 168", "is": "an H on metal", "neighbours_(and_how_many_O_each_metal_has)": "In at 1.82 Å (5 O), In at 2.06 Å (5 O); nearest O at 2.54 and 2.63 Å", "C_Q_MHz": {"r²SCAN": 0.047, "LAK": 0.05, "HSE06": 0.049}, "η": {"r²SCAN": 0.48, "LAK": 0.48, "HSE06": 0.49}}, {"nucleus": "¹⁷O of atom 167", "is": "the most changed O within 4 Å", "neighbours_(and_how_many_O_each_metal_has)": "Zn at 1.96 Å (4 O), In at 2.04 Å (6 O), In at 2.23 Å (5 O)", "from_the_defect_Å": 2.63, "in_the_perfect_film": "In at 2.06 Å (5 O), Zn at 2.11 Å (4 O), In at 2.13 Å (5 O)", "moved_from_there_Å": 0.18, "in_the_perfect_film_in_r²SCAN": {"C_Q_MHz": 6.1, "η": 0.29}, "C_Q_MHz": {"r²SCAN": 5.83, "LAK": 5.44, "HSE06": 6.08}, "η": {"r²SCAN": 0.65, "LAK": 0.66, "HSE06": 0.66}}, {"nucleus": "¹¹⁵In of atom 12", "is": "the nearest metal to an H on metal", "neighbours": "O at 2.13, 2.21, 2.23, 2.26 and 2.31 Å; H at 1.82 Å; nearest metal In at 3.06 Å", "from_the_defect_Å": 1.82, "in_the_perfect_film": "O at 2.06, 2.12, 2.13, 2.13 and 2.26 Å; nearest metal In at 3.09 Å", "moved_from_there_Å": 0.24, "in_the_perfect_film_in_r²SCAN": {"C_Q_MHz": 282, "η": 0.61}, "C_Q_MHz": {"r²SCAN": -204, "LAK": -207, "HSE06": -213}, "η": {"r²SCAN": 0.48, "LAK": 0.46, "HSE06": 0.48}}], "other_atoms_within_4_Å": {"columns": "the atom (and its neighbours), its distance from the defect in Å, C_Q in MHz in the perfect film in r²SCAN, the same here in r²SCAN, LAK and HSE06, and η here in r²SCAN", "rows": ["In 11 (5 O and 1 H, was 6 O) 2.06 -115 -136 -134 -144 0.34", "O 122 (In2Ga) 2.54 4.36 5.29 4.99 5.50 0.10", "O 135 (In3Ga) 2.67 1.85 -2.05 -1.93 2.14 0.99", "O 148 (In2Ga) 2.71 3.98 5.16 4.84 5.34 0.46", "O 164 (InZn2) 2.84 4.87 4.53 4.19 4.73 0.39", "O 75 (In2Ga2) 3.13 -2.41 -3.10 -2.99 -3.20 0.41", "O 87 (In3Ga) 3.14 1.01 1.73 1.54 1.89 0.59", "Ga 54 (5 O) 3.34 -20.0 -15.9 -16.0 -16.5 0.40", "O 102 (In2Ga) 3.40 5.52 5.62 5.22 5.88 0.86", "Zn 64 (3 O) 3.44 46.7 38.3 39.0 38.8 0.74", "O 145 (In2Ga2) 3.47 2.60 2.52 -2.37 2.64 0.95", "O 138 (InGaZn) 3.51 5.74 5.77 5.44 5.98 0.12", "In 17 (6 O, was 5 O) 3.57 -298 -311 -308 -331 0.40", "In 5 (6 O) 3.58 -238 -258 -256 -271 0.45", "Ga 40 (4 O) 3.61 15.6 -13.9 13.9 14.4 0.99", "Zn 69 (4 O) 3.67 20.9 25.2 25.6 25.8 0.68", "Ga 42 (4 O) 3.72 -14.6 -13.3 -13.4 -14.0 0.19", "O 113 (In3Ga, was In2Ga) 3.80 3.75 3.40 3.16 3.58 0.87", "In 18 (5 O, was 4 O) 3.98 349 -339 -336 -358 0.96"]}, "run_times": ["r²SCAN ground state, with core levels and field gradients, in VASP, 2 runs (168 to 169 atoms): 505 to 775 s each on 16 vCPUs (AMD EPYC).", "LAK ground state, with core levels and field gradients, in VASP (169 atoms): 958 s on 16 vCPUs (AMD EPYC).", "HSE06 ground state, with core levels and field gradients, in VASP (169 atoms): 3,543 s on 16 vCPUs (AMD EPYC)."]}